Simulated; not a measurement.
{"material": "amorphous SiO₂/largely crystalline HfO₂ with an oxide layer of 50% B and 50% Sr", "family": "dipole layers between amorphous silica and largely crystalline hafnia", "design": {"dopant": "B", "codopant": "Sr", "share": 50}, "added_cations_1e14_per_cm2": {"B": 3.63, "Sr": 3.63}, "method": "Learned potentials made this structure. NEP89 quenched the two films, and PET-MAD relaxed them, and then, with every mass set to 25 u, melted the middle of the stack at 5000 K, held it at 3200 K for 4.5 ps, cooled it to 1400 K in 9 ps and then to 100 K, and relaxed it. r²SCAN at 500 eV (PAW, Γ point, dipole correction) then relaxed it for up to 12 steps, towards 0.12 eV/Å. Atoms tagged 0 stayed where the potentials put them, and those tagged 2 moved as one body. The undoped stacks' and crystalline oxides' values were calculated beforehand in the DFT code, with the same PAW files. A threshold shift is the vacuum step of a blank, which is the same stack with a layer of HfO₂, less this stack's.", "check_against_measurements": "This method missed its check: for six elements, differences between mean shifts were 0.32 V off, where 0.25 was allowed and predicting no change gives 0.44. That supports a large change's direction, and not its size. The other quantities are unchecked. No measured shift was compared for B. Measured with Sr alone, in other stacks: the most negative of five caps of unknown dose (Kirsch et al., Applied Physics Letters, 2008), whose shifts were 0.25 to 0.6 V in size (Sivasubramani et al., VLSI Symposium 2007).", "limits": "There is no silicon channel, gate metal or fixed charge, and the layer was put at the interface by hand. The potentials have no explicit long-range electrostatics. PET-MAD's energies favour large dipoles more than r²SCAN's do, so it probably exaggerates differences between layers. The slab's free faces can set its gap. The melt's height is fixed by an assumed volume for each oxide, which the added thickness mostly repeats.", "note": "This is one small glass. Its step scatters from glass to glass by 0.6 to 1.2 V, depending on the layer, so only the mean of many is a prediction. A state's shares are as the DFT code divides it among the atoms, and another division would give other shares.", "zero_of_the_shifts": "The blank only adds HfO₂ to HfO₂, which should shift nothing, yet its vacuum step lies 0.26 ± 0.05 V from that of the stack with no layer, for an unknown cause. So the zero of these shifts is unsure by about that much, and those from the blank were mostly more negative than the measured ones.", "threshold_shift_of_all_cells_V": {"mean": -0.779, "standard_error": 0.09, "cells": 127, "mean_from_the_stack_with_no_layer": -0.516}, "r2SCAN": {"vacuum_step_hafnia_less_silica_eV": -0.797, "slab_gap_eV": 3.658, "highest_filled_state_shares": {"O": 0.94, "Si": 0.03, "Hf": 0.01, "Sr": 0.01, "B": 0.0}, "lowest_empty_state_shares": {"O": 0.43, "Si": 0.0, "Hf": 0.57, "Sr": 0.0, "B": 0.0}, "threshold_shift_V": -0.626, "largest_force_left_eV_per_angstrom": 0.078, "dopants": {"B": {"effective_coordination_number": 3.22, "oxygen_bond_angstrom": 1.4, "share_of_its_oxygens_on_Si": 0.15, "share_of_its_oxygens_on_Hf": 0.77}, "Sr": {"effective_coordination_number": 4.07, "oxygen_bond_angstrom": 2.485, "share_of_its_oxygens_on_Si": 0.67, "share_of_its_oxygens_on_Hf": 0.47}}, "Si_O_Si_bridges": 40, "oxygens_on_one_Si": 15, "O_O_bonds": 0}, "structure_from_the_learned_potentials": {"cell_angstrom": [10.5, 10.5, 29.0], "elements": "O O Si O O O O O O Si Si O Si Si Si O O O Si O O O Si O O O Si Si O O Si O O O Si O Si O O Si O O O O O Si O Si O Si Si O O Si Si Si O O O O O Si O O O O Si Si O O O O Hf Hf O Hf O O Hf O Hf O O Hf Hf O Hf O Hf O O O O O O Hf O O O O O Hf O Hf O O Hf Hf O O Hf O O O O O O O O O Hf O O O O Hf O O Hf Hf Hf O O Hf O Hf Hf O O O O O Hf O O O Sr B B O Sr Sr O O O B O Sr O B O O", "tags": "100001000111110101000100000111101001000111011101100111001001000100101010111212121111222121222211111122111121212122212122121122121111222222221122111111111111111111", "positions_angstrom": [[5.243, 4.191, 10.206], [2.27, 1.735, 8.431], [4.449, 5.534, 6.234], [8.019, 7.15, 5.241], [8.524, 3.012, 6.465], [10.255, 5.228, 10.484], [5.318, 6.712, 5.493], [0.569, 9.319, 8.681], [6.514, 10.289, 7.731], [2.725, 0.729, 9.59], [2.195, 7.932, 11.823], [5.779, 8.694, 9.761], [1.206, 4.079, 14.773], [1.852, 9.574, 16.651], [6.81, 8.898, 8.549], [8.99, 5.108, 13.218], [5.598, 1.404, 5.868], [8.335, 9.034, 9.177], [6.651, 0.181, 6.133], [6.735, 7.722, 7.439], [9.37, 0.597, 7.885], [5.472, 10.156, 18.429], [8.494, 4.187, 7.578], [1.124, 5.967, 8.356], [9.398, 8.479, 6.932], [2.342, 7.92, 7.21], [1.857, 1.486, 6.843], [9.702, 3.633, 10.264], [2.628, 0.906, 11.093], [9.597, 7.699, 14.997], [8.034, 4.025, 12.626], [7.057, 4.287, 8.278], [4.039, 4.658, 12.557], [2.818, 5.676, 6.139], [5.484, 4.293, 8.623], [1.597, 3.94, 13.168], [4.62, 2.615, 6.366], [8.17, 0.663, 5.696], [8.886, 5.684, 7.162], [5.279, 8.116, 11.198], [2.502, 8.061, 16.288], [5.479, 6.519, 11.19], [1.88, 10.378, 6.611], [3.701, 8.394, 11.412], [0.064, 2.438, 10.798], [1.142, 5.852, 9.952], [4.791, 5.529, 7.829], [2.473, 4.97, 12.274], [8.761, 9.543, 12.638], [1.972, 9.331, 7.845], [1.638, 6.504, 6.89], [8.252, 3.716, 11.021], [2.327, 0.476, 15.984], [5.335, 4.978, 11.611], [9.27, 1.555, 6.561], [6.573, 7.714, 5.819], [1.348, 7.37, 10.501], [0.367, 1.914, 6.284], [4.869, 4.063, 5.634], [6.632, 0.721, 12.79], [4.868, 2.918, 7.968], [9.285, 6.987, 6.28], [3.149, 9.836, 8.837], [7.883, 2.608, 13.444], [9.59, 3.572, 8.606], [6.321, 9.27, 5.346], [7.249, 9.756, 13.065], [9.541, 9.507, 8.188], [1.271, 8.984, 12.533], [3.066, 2.214, 6.046], [2.29, 4.914, 10.649], [0.346, 6.641, 5.888], [1.388, 4.679, 19.478], [2.409, 2.333, 17.233], [10.058, 0.286, 20.132], [3.162, 0.814, 22.222], [7.014, 1.06, 20.049], [8.412, 9.906, 21.743], [4.814, 4.91, 19.465], [6.661, 7.501, 23.756], [8.163, 3.104, 19.852], [10.416, 6.183, 20.066], [2.516, 3.463, 15.604], [4.966, 1.42, 19.279], [10.162, 6.062, 22.233], [3.158, 4.688, 23.707], [8.415, 3.397, 23.329], [2.235, 6.528, 12.705], [4.913, 8.649, 23.327], [3.061, 3.515, 18.99], [1.413, 7.178, 21.941], [4.911, 1.932, 21.936], [4.912, 7.18, 21.938], [3.16, 9.938, 23.69], [4.54, 8.169, 19.327], [8.303, 10.035, 19.422], [0.951, 1.383, 18.405], [2.602, 9.626, 18.112], [10.348, 3.115, 19.966], [4.457, 5.885, 17.768], [10.16, 7.5, 23.756], [3.162, 6.061, 22.233], [9.469, 6.068, 17.161], [9.05, 4.082, 16.745], [6.866, 8.564, 19.527], [9.308, 8.064, 19.25], [6.661, 6.064, 22.23], [1.47, 10.279, 19.653], [10.166, 2.247, 23.75], [8.246, 4.671, 18.735], [8.412, 8.652, 23.328], [1.165, 5.667, 15.022], [8.417, 4.656, 21.75], [1.416, 1.932, 21.931], [1.408, 9.903, 21.743], [6.466, 5.966, 20.018], [6.664, 9.944, 23.699], [3.068, 5.936, 20.067], [4.917, 9.904, 21.744], [10.167, 4.69, 23.707], [3.098, 7.319, 18.275], [3.162, 2.244, 23.756], [7.253, 7.576, 17.004], [0.666, 3.577, 17.831], [4.908, 4.654, 21.751], [4.911, 3.397, 23.331], [7.311, 4.174, 16.134], [6.662, 4.69, 23.701], [0.512, 6.989, 16.256], [8.383, 8.856, 16.055], [7.85, 6.687, 18.646], [1.539, 6.057, 17.93], [8.411, 7.18, 21.939], [10.164, 0.812, 22.223], [6.662, 2.25, 23.752], [1.412, 8.647, 23.328], [6.662, 0.815, 22.224], [3.164, 7.498, 23.759], [10.161, 9.942, 23.698], [8.413, 1.931, 21.936], [8.316, 10.208, 17.504], [3.197, 0.804, 20.113], [1.415, 3.396, 23.329], [1.412, 4.652, 21.748], [0.287, 9.157, 16.703], [10.354, 3.369, 15.268], [5.031, 0.148, 15.84], [10.491, 2.509, 18.626], [6.747, 1.825, 13.627], [5.805, 2.029, 14.566], [5.206, 4.235, 15.201], [9.77, 7.248, 12.649], [7.074, 9.54, 14.721], [4.358, 1.873, 17.436], [5.996, 3.225, 19.434], [5.597, 8.949, 19.12], [1.161, 8.2, 19.492], [0.307, 0.725, 12.355], [6.454, 4.561, 12.677], [0.016, 7.487, 19.61], [9.098, 2.337, 18.156], [6.18, 8.707, 12.387]]}, "structure_after_r2SCAN": {"cell_angstrom": [10.5, 10.5, 29.0], "elements": "O O Si O O O O O O Si Si O Si Si Si O O O Si O O O Si O O O Si Si O O Si O O O Si O Si O O Si O O O O O Si O Si O Si Si O O Si Si Si O O O O O Si O O O O Si Si O O O O Hf Hf O Hf O O Hf O Hf O O Hf Hf O Hf O Hf O O O O O O Hf O O O O O Hf O Hf O O Hf Hf O O Hf O O O O O O O O O Hf O O O O Hf O O Hf Hf Hf O O Hf O Hf Hf O O O O O Hf O O O Sr B B O Sr Sr O O O B O Sr O B O O", "tags": "100001000111110101000100000111101001000111011101100111001001000100101010111212121111222121222211111122111121212122212122121122121111222222221122111111111111111111", "positions_angstrom": [[5.3, 4.219, 10.211], [2.27, 1.735, 8.431], [4.449, 5.534, 6.234], [8.019, 7.15, 5.241], [8.524, 3.012, 6.465], [10.354, 5.29, 10.476], [5.318, 6.712, 5.493], [0.569, 9.319, 8.681], [6.514, 10.289, 7.731], [2.764, 0.739, 9.583], [2.323, 7.972, 11.821], [5.784, 8.696, 9.751], [1.373, 4.179, 14.712], [2.09, 9.767, 16.524], [6.81, 8.898, 8.549], [9.118, 5.182, 13.199], [5.598, 1.404, 5.868], [8.336, 9.026, 9.172], [6.651, 0.181, 6.133], [6.735, 7.722, 7.439], [9.37, 0.597, 7.885], [5.737, 10.392, 18.344], [8.494, 4.187, 7.578], [1.124, 5.967, 8.356], [9.398, 8.479, 6.932], [2.342, 7.92, 7.21], [1.857, 1.486, 6.843], [9.777, 3.705, 10.251], [2.709, 0.937, 11.084], [9.821, 7.875, 14.892], [8.16, 4.104, 12.601], [7.057, 4.287, 8.278], [4.149, 4.651, 12.544], [2.818, 5.676, 6.139], [5.484, 4.293, 8.623], [1.694, 3.987, 13.104], [4.62, 2.615, 6.366], [8.17, 0.663, 5.696], [8.886, 5.684, 7.162], [5.384, 8.152, 11.228], [2.751, 8.262, 16.146], [5.556, 6.552, 11.218], [1.88, 10.378, 6.611], [3.834, 8.488, 11.511], [0.139, 2.526, 10.812], [1.25, 5.894, 9.948], [4.791, 5.529, 7.829], [2.599, 4.994, 12.227], [8.921, 9.679, 12.548], [1.972, 9.331, 7.845], [1.638, 6.504, 6.89], [8.326, 3.836, 10.984], [2.56, 0.68, 15.877], [5.438, 5.003, 11.615], [9.27, 1.555, 6.561], [6.573, 7.714, 5.819], [1.537, 7.412, 10.456], [0.367, 1.914, 6.284], [4.869, 4.063, 5.634], [6.734, 0.797, 12.687], [4.868, 2.918, 7.968], [9.285, 6.987, 6.28], [3.149, 9.836, 8.837], [8.051, 2.645, 13.339], [9.59, 3.572, 8.606], [6.321, 9.27, 5.346], [7.408, 9.861, 12.984], [9.541, 9.507, 8.188], [1.367, 8.997, 12.525], [3.066, 2.214, 6.046], [2.4, 4.935, 10.604], [0.346, 6.641, 5.888], [1.653, 4.906, 19.375], [2.654, 2.537, 17.154], [10.33, 0.512, 20.025], [3.432, 1.051, 22.11], [7.282, 1.3, 19.943], [8.682, 10.143, 21.631], [5.085, 5.15, 19.364], [6.931, 7.738, 23.644], [8.429, 3.337, 19.77], [10.671, 6.426, 19.952], [2.728, 3.636, 15.512], [5.235, 1.66, 19.18], [10.432, 6.299, 22.121], [3.428, 4.925, 23.595], [8.686, 3.634, 23.217], [2.396, 6.551, 12.657], [5.184, 8.886, 23.215], [3.325, 3.752, 18.889], [1.684, 7.415, 21.829], [5.181, 2.17, 21.824], [5.183, 7.417, 21.826], [3.43, 10.175, 23.578], [4.82, 8.381, 19.188], [8.576, 10.287, 19.293], [1.207, 1.61, 18.315], [2.851, 9.835, 17.979], [10.624, 3.353, 19.884], [4.708, 6.088, 17.654], [10.431, 7.737, 23.644], [3.432, 6.298, 22.121], [9.718, 6.272, 17.062], [9.269, 4.264, 16.676], [7.145, 8.811, 19.44], [9.592, 8.324, 19.137], [6.931, 6.301, 22.118], [1.74, 10.508, 19.544], [10.436, 2.485, 23.638], [8.498, 4.894, 18.645], [8.682, 8.889, 23.216], [1.313, 5.768, 14.946], [8.687, 4.893, 21.638], [1.686, 2.169, 21.819], [1.678, 10.141, 21.631], [6.731, 6.202, 19.91], [6.934, 10.181, 23.587], [3.335, 6.178, 19.957], [5.188, 10.142, 21.632], [10.437, 4.927, 23.595], [3.36, 7.54, 18.162], [3.432, 2.481, 23.644], [7.512, 7.784, 16.935], [0.919, 3.805, 17.744], [5.178, 4.891, 21.638], [5.182, 3.634, 23.219], [7.533, 4.294, 16.069], [6.933, 4.928, 23.589], [0.753, 7.168, 16.135], [8.629, 9.048, 15.954], [8.148, 6.919, 18.572], [1.791, 6.293, 17.827], [8.681, 7.418, 21.827], [10.434, 1.05, 22.111], [6.932, 2.488, 23.64], [1.682, 8.885, 23.216], [6.932, 1.052, 22.112], [3.435, 7.735, 23.647], [10.432, 10.179, 23.586], [8.684, 2.169, 21.824], [8.557, 10.427, 17.375], [3.466, 1.037, 19.995], [1.685, 3.634, 23.217], [1.682, 4.89, 21.636], [0.524, 9.351, 16.578], [10.551, 3.444, 15.231], [5.231, 0.298, 15.787], [10.752, 2.742, 18.547], [6.891, 1.901, 13.531], [5.975, 2.139, 14.479], [5.403, 4.338, 15.199], [9.84, 7.343, 12.576], [7.267, 9.68, 14.641], [4.615, 2.098, 17.332], [6.257, 3.463, 19.335], [5.874, 9.177, 19.023], [1.444, 8.431, 19.403], [0.446, 0.801, 12.359], [6.574, 4.617, 12.673], [0.29, 7.734, 19.504], [9.356, 2.541, 18.095], [6.394, 8.74, 12.331]]}, "run_times": ["melt and quench of 2 cells with the learned potential PET-MAD, 64 runs (162 atoms): 2,868 to 6,389 s each on 4 vCPUs (AMD EPYC).", "r²SCAN relaxation, 128 runs (162 atoms): 114 to 1,656 s each on 16 vCPUs (AMD EPYC, Intel Xeon).", "HSE06 single point, 4 runs (162 atoms): 556 to 766 s each on 16 vCPUs (AMD EPYC, Intel Xeon)."]}